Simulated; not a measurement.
{"formula": "Bi4SiTe7", "space_group": "P-3m1", "property": "electric field gradients and quadrupole couplings", "method": {"name": "r²SCAN+rVV10", "program": "dft", "known_error": "In our tests on 74 crystals, 83 quadrupole couplings of various elements lay typically 10% from the measured ones, and within 25% four times in five, though small ones can be far off."}, "notes": ["The gradients are for atoms at rest. Vzz is the tensor's principal value of largest size. A coupling is the size of eQVzz/h, for the isotope's tabulated quadrupole moment Q (Stone, IAEA, INDC(NDS)-0833, 2021, and for Bi arXiv:2503.19488). A site's number counts its element's sites in the structure's order. The gradients are calculated with harder PAW data than usual, which can change the gradients at elements other than Bi by about a tenth.", "Spin–orbit coupling is left out, which can move the gradients at and beside Bi and Te. In our tests it moved some heavy elements' by next to nothing, and Bi's in Bi₂Se₃ by over half.", "The remaining notes are on the crystal's structure and ground state.", "Without spin–orbit coupling, the gap in r²SCAN+rVV10 of a compound of Pb, Bi or Po can be far wider than the real one, as it is in PbTe and Bi₂Te₃.", "With spin–orbit coupling a gap in r²SCAN+rVV10 is usually too narrow, so it needn't be nearer the real one than the gap without."], "values": {"sites": {"Bi1": {"Vzz_1e21_V_per_m2": 2.06, "asymmetry": 0.0, "Vzz_axis": "along c", "isotope": "209Bi", "quadrupole_coupling_size_MHz": 21.0, "highest_NQR_line_MHz": 3.5}, "Bi2": {"Vzz_1e21_V_per_m2": 4.69, "asymmetry": 0.0, "Vzz_axis": "along c", "isotope": "209Bi", "quadrupole_coupling_size_MHz": 47.8, "highest_NQR_line_MHz": 7.97}, "Si": {"Vzz_1e21_V_per_m2": 0.151, "asymmetry": 0.0}, "Te1": {"Vzz_1e21_V_per_m2": 12.8, "asymmetry": 0.0}, "Te2": {"Vzz_1e21_V_per_m2": -1.78, "asymmetry": 0.0}, "Te3": {"Vzz_1e21_V_per_m2": -1.88, "asymmetry": 0.0}, "Te4": {"Vzz_1e21_V_per_m2": 1.09, "asymmetry": 0.0}}}, "structure": {"cell": {"a": 4.336, "c": 24.426}, "sites": [["Bi", "2d", "1/3", "2/3", 0.1502], ["Bi", "2d", "1/3", "2/3", 0.4154], ["Si", "1a", 0, 0, 0], ["Te", "1b", 0, 0, 0.5], ["Te", "2c", 0, 0, 0.2217], ["Te", "2d", "1/3", "2/3", 0.6559], ["Te", "2d", "1/3", "2/3", 0.936]], "relaxed_in": "r²SCAN+rVV10", "starting_structure": "a calculated one from the Alexandria database"}, "ground_state": {"method": "r²SCAN+rVV10", "program": "dft", "energy_above_hull_meV_per_atom": 76, "magnetic_order": "none"}, "notes_on_the_results": {"notes": ["By Löwdin's projections, Bi1's p orbital along the axis of Vzz holds 0.87 electrons, and the two across it 0.89 each on average; Bi2's p orbital along the axis of Vzz holds 0.86 electrons, and the two across it 0.88 each on average. These counts move charge from anions to cations, so they compare only between sites with like neighbours, and to about 0.03 electron. In our tests an imbalance of under 0.2 electron followed the gradient poorly."]}, "run_times": {"this_property": ["r²SCAN+rVV10 single point with electric field gradients (12 atoms, 144 k-points, 800 eV cutoff): 69 s on 4 vCPUs (AMD EPYC).", "r²SCAN+rVV10 single point (12 atoms, 144 k-points): 32 s on 4 vCPUs (AMD EPYC).", "Together these used 6.7 vCPU-minutes."]}}